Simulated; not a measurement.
{"formula": "CrSnTaO6", "space_group": "P-31c", "property": "orbital make-up of the electronic states", "method": {"name": "r²SCAN+U (U = 1 eV on Cr), with Löwdin's projections of the states", "program": "our DFT code", "known_error": "In our tests on eleven compounds of Cr to Ni, VASP's U, which acts on other orbitals than our DFT code's, gave the d states 1 to 9 points more of the valence edge, in one made the lowest empty state another band's, and moved the d states' centre up by up to 0.4 eV and the anion's p down by up to 0.6 in the five where those were compared, while another choice of orbitals often changes a share by 10 to 60% of itself."}, "notes": ["Our DFT code projects the states on free atoms' orbitals, made orthogonal by Löwdin's method, and our own script averages over energy, so counts and shares are approximate.", "A shell's centre is the mean energy of the middle 80% of its filled states, over all its element's atoms, and its marks are the means around their 10% and 90% points. Its count includes its share of the bonds, so a formally empty shell has one too.", "What a shell has below the lowest energy that is counted, as in the 2s bands of N, O and F, is left out, so its count can be short.", "Energies are from the valence-band top, and states are counted down to −12 eV, or −17 for Sn 5s. A shell may have gaps between its marks, so its centre is a mean and needn't be a level. Weight in a distant band can pull a mark far out, and the centre too.", "The U lowers the filled states of the shell that it acts on and raises the empty ones, so these figures depend on its size.", "The shares of the highest filled and the lowest empty state are means over any states that are degenerate with them. Those within 0.3 eV can differ, since a flatter band nearby can outweigh that state.", "The rest of the states lies in shells that aren't named, such as most elements' outer s, or in no orbital, as between the atoms. Most metals' empty p shells aren't projected on, so their neighbours' counts and shares take in part of that weight.", "These states are calculated without spin–orbit coupling, which would split Sn 5p and Ta 5d.", "The remaining notes are on the crystal's structure and ground state.", "In our tests on oxides, the gap in r²SCAN with a U missed measured ones by 0.5 eV on average, and was about as often too wide as too narrow.", "r²SCAN+U can choose the wrong magnetic order, or give one to a crystal that really has none."], "structure": {"cell": {"a": 5.161, "c": 8.7}, "sites": [["Cr", "2b", 0, 0, 0], ["Sn", "2c", "1/3", "2/3", 0.25], ["Ta", "2d", "2/3", "1/3", 0.25], ["O", "12i", 0.0121, 0.3386, 0.6266]], "relaxed_in": "r²SCAN+U (U = 1 eV on Cr)", "starting_structure": "a calculated one from the Alexandria database"}, "values": {"filled_shells": {"Cr 3d": {"electrons_per_atom": 4.0, "centre_eV": -2.13, "lower_mark_eV": -4.9, "upper_mark_eV": -0.3}, "Sn 5s": {"electrons_per_atom": 0.6, "centre_eV": -7.05, "lower_mark_eV": -7.5, "upper_mark_eV": -3.5}, "Sn 5p": {"electrons_per_atom": 0.9, "centre_eV": -4.61, "lower_mark_eV": -5.8, "upper_mark_eV": -2.3}, "Ta 5d": {"electrons_per_atom": 2.3, "centre_eV": -4.37, "lower_mark_eV": -6.4, "upper_mark_eV": -1.9}, "O 2p": {"electrons_per_atom": 5.0, "centre_eV": -3.01, "lower_mark_eV": -5.6, "upper_mark_eV": -0.9}}, "shares_within_0.3_eV_of_the_valence_band_top_percent": {"O 2p": 61, "Cr 3d": 35, "Ta 5d": 2, "the rest": 2}, "shares_within_0.3_eV_of_the_conduction_band_bottom_percent": {"Cr 3d": 56, "Ta 5d": 18, "O 2p": 15, "Sn 5s": 1, "the rest": 9}, "shares_of_the_highest_filled_state_percent": {"O 2p": 65, "Cr 3d": 29, "Ta 5d": 3, "the rest": 2}, "shares_of_the_lowest_empty_state_percent": {"Cr 3d": 59, "Ta 5d": 19, "O 2p": 13, "the rest": 9}}, "ground_state": {"method": "r²SCAN+U", "program": "our DFT code", "energy_above_hull_meV_per_atom": 177, "magnetic_order": "antiferromagnetic"}, "run_times": {"this_property": ["Our DFT code, r²SCAN+U single point with density of states (36 atoms, 45 k-points, 539-point k-mesh for the density of states, spin-polarised): 5.1 min on 16 vCPUs (AMD EPYC)."]}}